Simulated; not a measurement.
{"formula": "Sc8RhPt2", "space_group": "C2/m", "property": "relaxed structure and formation energy", "method": {"name": "r²SCAN", "program": "dft", "known_error": "On alloys and other crystals with few anions or none in our tests, it missed measured formation enthalpies by 0.05 eV per atom and volumes by 1.5% on average. Its competing phases and elements may have used any of our builds. Put on one zero, their energies agreed within 0.13 meV per atom in nine of ten, but about one magnetic run in fifty ended in another state."}, "notes": ["A learned potential took the relaxation's first steps, and DFT finished it. No distortion of lower symmetry was looked for, except any that an order of spins or orbitals brings, so the crystal may be unstable against one.", "The values with spin–orbit coupling rest on a further run, with no atom moved. All the others leave it out.", "The hull is built from a list of measured and predicted phases of these elements, in the same method. Most of those were relaxed by a learned potential and then loosely by DFT, which in a few left the potential's cell as it was.", "In our tests the cohesive energies of 22 transition metals missed by 0.4 eV per atom on average, and a compound carries its elements' errors in proportion.", "The states at the Fermi level are averaged over about 0.1 eV.", "A label such as Sc1 counts that element's sites, in the structure's order.", "The formation energy is relative to hcp Sc (ferromagnetic in r²SCAN, unlike the real metal; the moments lower that metal by about 40 meV per Sc atom), fcc Rh and fcc Pt.", "Our list of phases has no other structure of this formula, so none was compared."], "structure": {"cell": {"a": 15.96, "b": 4.694, "c": 6.397, "beta": 109.41}, "sites": [["Sc", "4i", 0.0989, 0, 0.4461], ["Sc", "4i", 0.1654, 0, 0.9586], ["Sc", "4i", 0.3024, 0, 0.7066], ["Sc", "4i", 0.4716, 0, 0.2112], ["Pt", "4i", 0.3181, 0, 0.306], ["Rh", "2a", 0, 0, 0]], "relaxed_in": "r²SCAN", "before_relaxation": {"source": "a guess, made by putting other elements into a known structure and scaling its cell", "space_group": "C2/m", "cell": {"a": 15.985, "b": 4.747, "c": 6.349, "beta": 108.78}, "sites": [["Sc", "4i", 0.0969, 0, 0.4544], ["Sc", "4i", 0.1717, 0, 0.9742], ["Sc", "4i", 0.304, 0, 0.6904], ["Sc", "4i", 0.4671, 0, 0.2112], ["Pt", "4i", 0.3178, 0, 0.3014], ["Rh", "2a", 0, 0, 0]]}}, "values": {"formation_energy_eV_per_atom": -0.773, "energy_above_hull_meV_per_atom": 3, "cohesive_energy_eV_per_atom": 5.23, "band_gap_eV": 0.0, "states_at_fermi_level_per_eV_per_atom": 0.82, "unenhanced_sommerfeld_coefficient_mJ_per_K2_per_mol_of_atoms": 1.93, "density_g_per_cm3": 6.27, "volume_Å3_per_atom": 20.55, "magnetic_order": "none", "formation_energy_with_spin_orbit_eV_per_atom": -0.775, "band_gap_with_spin_orbit_eV": 0.0, "states_at_fermi_level_with_spin_orbit_per_eV_per_atom": 0.8, "dimensions_of_bonding": 3, "is_polar": false, "nearest_neighbours_Å": {"Sc–Pt": 2.66, "Sc–Rh": 2.74}, "neighbours": {"Sc1": "1 Rh at 2.76 Å, 2 Pt at 2.90 Å and 10 Sc at 3.09 to 3.64 Å", "Sc2": "3 Pt (1 at 2.70 and 2 at 2.96 Å), 1 Rh at 2.74 Å and 9 Sc at 3.09 to 3.61 Å", "Sc3": "3 Pt (1 at 2.66 and 2 at 3.02 Å) and 10 Sc at 3.10 to 3.51 Å", "Sc4": "1 Pt at 2.71 Å, 2 Rh at 2.82 Å and 10 Sc at 3.12 to 3.64 Å", "Pt": "9 Sc at 2.66 to 3.02 Å", "Rh": "8 Sc (2 at 2.74, 2 at 2.76 and 4 at 2.82 Å) [cube]"}, "lowest_mixture_of_other_formulas": [{"formula": "Sc2Pt", "space_group": "Pnma", "share_of_atoms": 0.545, "formation_energy_eV_per_atom": -1.047, "structure_is_from": "the Materials Project"}, {"formula": "Sc11Rh4", "space_group": "Fm-3m", "share_of_atoms": 0.341, "formation_energy_eV_per_atom": -0.601, "structure_is_by_analogy": true}, {"formula": "Sc", "share_of_atoms": 0.114}], "energy_above_that_mixture_meV_per_atom": 3}, "notes_on_the_results": {"notes": ["No lower state came from starting with parallel or opposed spins."]}, "run_times": {"relaxation_and_ground_state": ["The learned potential PET-MAD, first guess at the structure, which DFT may not use (11 atoms): 15 s on 4 vCPUs (Intel Xeon).", "r²SCAN single point, 5 runs (11 atoms): from 17 s (144 k-points, light settings) to 41 s (48 k-points, spin-polarised) on 4 vCPUs (AMD EPYC), summing to 1.9 min.", "r²SCAN single point, 18 runs: from 9 s (11 atoms, 144 k-points, spin-polarised, light settings) to 58 s (22 atoms, 96 k-points, spin-polarised, light settings) on 16 vCPUs (AMD EPYC), summing to 6.0 min.", "r²SCAN relaxation (11 atoms, 200 k-points, 6 steps): 19 s on 16 vCPUs (AMD EPYC).", "r²SCAN single point with band energies (11 atoms, 200 k-points, bands at 338 k-points): 19 s on 16 vCPUs (AMD EPYC).", "r²SCAN single point with density of states (11 atoms, 100 k-points, 800-point k-mesh for the density of states): 11 s on 16 vCPUs (AMD EPYC).", "r²SCAN+SOC single point with density of states (11 atoms, 100 k-points, 800-point k-mesh for the density of states): 61 s on 16 vCPUs (AMD EPYC).", "Together these used 2.2 vCPU-hours."]}}